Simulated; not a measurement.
{"formula": "Ag2CdSnBr6", "space_group": "R3", "property": "relaxed structure and formation energy", "method": {"name": "r²SCAN+rVV10", "program": "dft"}, "notes": ["A learned potential took the relaxation's first steps, and DFT finished it. No distortion of lower symmetry was looked for, except any that an order of spins or orbitals brings, so the crystal may be unstable against one.", "The values with spin–orbit coupling rest on a further run, with no atom moved. All the others leave it out.", "The hull is built from a list of measured and predicted phases of these elements, in the same method. Most of those were relaxed by a learned potential and then loosely by DFT, which in a few left the potential's cell as it was.", "In our tests the cohesive energies of 22 transition metals missed by 0.4 eV per atom on average, and a compound carries its elements' errors in proportion.", "A label such as Ag1 counts that element's sites, in the structure's order.", "Our list of phases has no other structure of this formula, so none was compared.", "r²SCAN+rVV10 puts Cu's and Ag's filled d levels too high, so such a compound's gap is typically 1 to 2 eV too narrow, and can close."], "structure": {"cell": {"a": 7.12, "c": 19.647}, "sites": [["Ag", "3a", 0, 0, 0], ["Ag", "3a", 0, 0, 0.4914], ["Cd", "3a", 0, 0, 0.6825], ["Sn", "3a", 0, 0, 0.1859], ["Br", "9b", 0.0135, 0.6988, 0.5927], ["Br", "9b", 0.0085, 0.3345, 0.7548]], "relaxed_in": "r²SCAN+rVV10", "before_relaxation": {"source": "a calculated one from the Alexandria database", "space_group": "R3", "cell": {"a": 7.278, "c": 19.818}, "sites": [["Ag", "3a", 0, 0, 0], ["Ag", "3a", 0, 0, 0.4932], ["Cd", "3a", 0, 0, 0.6907], ["Sn", "3a", 0, 0, 0.1928], ["Br", "9b", 0.0097, 0.7013, 0.5988], ["Br", "9b", 0.0155, 0.3402, 0.7611]]}}, "values": {"formation_energy_eV_per_atom": -0.697, "energy_above_hull_meV_per_atom": 42, "cohesive_energy_eV_per_atom": 2.7, "band_gap_eV": 2.34, "gap_is_direct": false, "least_direct_gap_eV": 2.67, "density_g_per_cm3": 5.35, "volume_Å3_per_atom": 28.75, "magnetic_order": "none", "formation_energy_with_spin_orbit_eV_per_atom": -0.689, "band_gap_with_spin_orbit_eV": 2.3, "least_direct_gap_with_spin_orbit_eV": 2.61, "dimensions_of_bonding": 3, "is_polar": true, "nearest_neighbours_Å": {"Cd–Br": 2.75, "Ag–Br": 2.79, "Sn–Br": 2.92}, "neighbours": {"Ag1": "6 Br (3 at 2.81 and 3 at 2.91 Å) [AgBr₆ octahedron, angles 85 to 96°]", "Ag2": "6 Br (3 at 2.79 and 3 at 2.96 Å) [AgBr₆ octahedron, angles 80 to 98°]", "Cd": "6 Br (3 at 2.75 and 3 at 2.82 Å) [CdBr₆ octahedron, angles 85 to 96°]", "Sn": "6 Br (3 at 2.92 and 3 at 3.03 Å) [SnBr₆ octahedron, angles 84 to 98°]", "Br1": "2 Ag at 2.81 and 2.96 Å, 1 Cd at 2.82 Å and 1 Sn at 2.92 Å", "Br2": "1 Cd at 2.75 Å, 2 Ag at 2.79 and 2.91 Å and 1 Sn at 3.03 Å"}, "shortest_distances_of_other_pairs_Å": {"Ag–Sn": 3.65, "Ag–Cd": 3.76}, "lowest_mixture_of_other_formulas": [{"formula": "AgBr", "space_group": "Fm-3m", "share_of_atoms": 0.4, "formation_energy_eV_per_atom": -0.436, "structure_is_from": "the Materials Project"}, {"formula": "CdBr2", "space_group": "P6_3mc", "share_of_atoms": 0.3, "formation_energy_eV_per_atom": -1.048, "structure_is_from": "the Materials Project"}, {"formula": "SnBr2", "space_group": "Pnma", "share_of_atoms": 0.3, "formation_energy_eV_per_atom": -0.832, "structure_is_from": "the Materials Project"}], "energy_above_that_mixture_meV_per_atom": 42}, "notes_on_the_results": {"notes": ["Through its 6 Br, Ag1 shares a face with 1 Sn, edges with 3 Cd, and corners with 6 Ag (Ag–Br–Ag 129 to 137°) and 3 Sn. Through its 6 Br, Ag2 shares a face with 1 Cd, edges with 3 Sn, and corners with 6 Ag (Ag–Br–Ag 129 to 137°) and 3 Cd. Through its 6 Br, Cd shares a face with 1 Ag, edges with 3 Ag, and corners with 3 Ag and 6 Sn. Through its 6 Br, Sn shares a face with 1 Ag, edges with 3 Ag, and corners with 3 Ag and 6 Cd.", "The formation energy is relative to fcc Ag, hcp Cd, grey Sn and solid Br₂.", "No moments survive from a start with parallel spins.", "The band gap is indirect, from the zone-boundary point k = (0, 0.5, 1) to the zone-boundary point k = (0.5, 0, 0.5). The least direct gap lies at a point near k = (0.46, −0.19, 0.46). Here k is in the reciprocal axes of the conventional cell."], "on_the_method": {"known_error": "On compounds with a large volume per atom in our tests, it missed measured formation enthalpies by 0.06 eV per atom and volumes by 1.7% on average. Its competing phases and elements may have used any of our builds. Put on one zero, their energies agreed within 0.13 meV per atom in nine of ten, but about one magnetic run in fifty ended in another state."}}, "run_times": {"relaxation_and_ground_state": ["The learned potential PET-MAD, first guess at the structure, which DFT may not use (10 atoms): 14 s on 4 vCPUs (AMD EPYC).", "r²SCAN+rVV10 single point, 3 runs (10 atoms): from 5 s (25 k-points) to 21 s (162 k-points) on 4 vCPUs, summing to 35 s.", "r²SCAN+rVV10 relaxation (10 atoms, 50 k-points, 6 steps): 16 s on 16 vCPUs (Intel Xeon).", "r²SCAN+rVV10 single point with band energies (10 atoms, 50 k-points, bands at 42 k-points): 8 s on 16 vCPUs (Intel Xeon).", "r²SCAN+rVV10 single point with band energies, 2 runs (10 atoms, 50 k-points): 16 s (bands at 15 k-points) and 21 s (bands at 32 k-points) on 4 vCPUs (Intel Xeon).", "r²SCAN+rVV10+SOC single point with band energies (10 atoms, 25 k-points, bands at 10 k-points): 7 s on 16 vCPUs (AMD EPYC).", "Together these used 14 vCPU-minutes."]}}